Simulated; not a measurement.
{"material": "amorphous As₄₇Ge₉Te₄₄", "nominal_atomic_percent": {"As": 47.0, "Ge": 9.0, "Te": 44.0}, "how_its_cells_were_made": "A learned potential (a NEP) cooled 6 melts of about 100 atoms (starting temperature 1200 K) at 0.7 K/ps, under 0.3 GPa, and another, PET-MAD, annealed them. VASP, in r²SCAN+rVV10 without spin, then relaxed each glass's atoms and volume at 0 K. The melts were cooled under a load, which was chosen to bring six trial glasses near their measured densities. So fast a quench leaves more disorder than a real glass has, and the composition may really crystallise or unmix.", "cell": "Number 2 of 6. One cell's values scatter about the glass's.", "atoms_in_the_cell": {"As": 48, "Ge": 9, "Te": 45}, "structure": {"method": "A learned potential's quench, last relaxed in r²SCAN+rVV10 by our DFT code.", "cubic_cell_side_angstrom": 14.742, "positions_angstrom": {"As": [[0.83, 5.64, 6.49], [6.54, 13.97, 13.67], [9.85, 7.57, 10.65], [11.48, 4.27, 2.61], [2.61, 9.26, 13.82], [13.74, 6.94, 1.92], [13.53, 6.89, 4.41], [12.42, 10.68, 7.15], [12.88, 4.55, 4.66], [9.85, 12.79, 5.94], [11.11, 9.84, 3.84], [10.85, 0.31, 8.73], [10.78, 3.76, 9.26], [10.48, 4.7, 7.03], [0.07, 3.56, 3.48], [12.62, 13.09, 6.27], [6.0, 1.94, 11.35], [0.21, 8.07, 11.01], [14.05, 12.46, 10.96], [11.3, 6.62, 1.84], [8.25, 5.84, 7.06], [6.09, 2.67, 0.49], [5.01, 1.17, 13.48], [11.08, 7.38, 4.22], [7.05, 3.94, 5.98], [10.23, 10.32, 6.11], [9.99, 12.62, 2.27], [4.47, 4.66, 3.45], [8.06, 11.34, 1.3], [0.01, 6.9, 13.24], [9.67, 9.47, 1.03], [5.1, 1.66, 8.03], [2.94, 10.18, 7.58], [13.54, 10.15, 4.08], [6.97, 14.34, 11.23], [1.86, 9.83, 11.52], [9.37, 13.06, 8.36], [2.41, 7.94, 6.36], [14.29, 0.78, 13.79], [4.2, 4.25, 1.03], [3.85, 1.59, 10.14], [10.94, 7.24, 12.83], [13.55, 3.73, 1.31], [9.26, 0.23, 2.08], [9.04, 1.99, 8.96], [1.98, 5.63, 14.09], [2.37, 3.45, 13.02], [14.55, 1.15, 4.01]], "Ge": [[8.02, 8.62, 11.96], [2.83, 4.58, 7.5], [10.53, 10.71, 13.84], [9.2, 5.21, 10.51], [13.4, 0.07, 11.57], [0.4, 13.17, 6.97], [0.02, 2.87, 12.5], [7.35, 12.78, 5.19], [3.21, 2.28, 6.61]], "Te": [[5.5, 10.41, 6.88], [7.02, 0.02, 3.36], [11.66, 12.73, 0.23], [2.79, 8.57, 3.84], [7.34, 9.31, 8.63], [1.39, 12.91, 9.4], [4.54, 6.48, 6.8], [7.89, 4.32, 3.51], [4.96, 12.9, 10.36], [4.78, 10.73, 13.82], [8.41, 7.56, 14.43], [13.11, 4.95, 12.65], [7.7, 7.16, 3.6], [2.08, 5.93, 3.31], [0.7, 1.19, 6.56], [12.41, 9.4, 12.66], [2.77, 14.1, 13.11], [13.32, 12.72, 3.77], [6.73, 4.57, 13.58], [8.65, 11.17, 12.08], [3.0, 14.18, 1.09], [5.92, 7.48, 1.51], [10.81, 0.18, 11.35], [12.11, 1.16, 4.78], [8.72, 0.56, 14.27], [7.26, 10.55, 3.67], [12.33, 1.53, 0.63], [2.51, 7.63, 9.92], [5.64, 8.52, 10.86], [4.04, 7.15, 13.31], [2.16, 11.68, 5.57], [6.97, 4.99, 9.2], [13.88, 9.55, 1.57], [4.21, 11.61, 1.57], [3.88, 2.17, 4.11], [14.11, 5.52, 8.61], [0.63, 12.05, 13.21], [9.27, 3.84, 12.75], [3.17, 4.2, 10.1], [11.24, 11.45, 9.32], [11.91, 6.88, 7.64], [8.67, 1.89, 6.37], [2.1, 2.64, 0.81], [14.65, 1.84, 10.11], [5.44, 13.78, 7.76]]}}, "density": {"method": "The volume that VASP's r²SCAN+rVV10 gave after the learned potential's quench.", "known_error": "It was about 4% under the measured density in 32 chalcogenide glasses and films.", "g_per_cm3": 5.18}, "thermal_conductivity": {"method": "Calculated by the harmonic theory of Allen and Feldman, in r²SCAN+rVV10 without spin, by our plane-wave PAW DFT code. That relaxed the cell's atoms again at its volume, to 0.003 eV/Å, and found its force constants by perturbation theory, at 300 eV and Γ. They were interpolated to 4×4×4 wavevectors. The long-ranged forces of the Born charges are left out in this cell, where the filled and empty levels at that k-point, which may be a defect's, lie within 0.5 eV, and the levels there are smeared by 0.05 eV. A mode's diffusivity sums its couplings to the others by the heat flux, and we gave that sum's delta function a Gaussian's standard deviation of 0.33 meV, which is four spacings of the lower half of the modes. The modes have Bose–Einstein statistics, and the structure is frozen at every temperature. Anharmonicity, the long free paths of sound waves, any electrons' heat and a film's interfaces are left out.", "known_error": "It usually reads low, and it failed its check on changes. For about 35 chalcogenide glasses and films at room temperature, it gave a median of about 0.75 of the measured value, and 0.6 to 1.15 for eight in ten. Most bulk selenides read about 0.7, as did Ge₂Sb₂Te₅, the best-measured film, while one laboratory's films and two Te-rich glasses mostly read high. It followed the changes among bulk Ge–Ga–Se glasses, but among like tellurides it did worse than assuming none. Other temperatures are unchecked, and many such glasses soften or crystallise below 600 K.", "cautions": ["Some of these results are doubtful; see the notes after them."], "at_300_k_w_per_m_k": 0.14, "along_x_y_and_z_at_300_k_w_per_m_k": [0.111, 0.178, 0.131], "by_temperature_w_per_m_k": {"100 K": 0.13, "150 K": 0.136, "200 K": 0.138, "250 K": 0.139, "300 K": 0.14, "400 K": 0.141, "500 K": 0.141, "600 K": 0.141}, "notes_on_the_results": {"cautions": ["In this cell, some interpolated modes away from Γ are imaginary, and are left out."]}}, "run_times": ["r²SCAN+rVV10 relaxation, perturbation theory and Allen–Feldman sums in our DFT code (102 atoms): 2,901 s on 16 vCPUs (AMD EPYC)."]}